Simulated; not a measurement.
{"formula": "Na2GaCrF8", "space_group": "Cmmm", "property": "magnetic ordering temperature, exchange couplings and magnons", "method": {"name": "r²SCAN+U (U = 1 eV on Cr) fit to collinear orders' energies, with a classical Monte Carlo", "program": "The DFT code and UppASD 6.0.2", "known_error": "On oxides and fluorides with a U it was mostly too low, and came within a quarter of the measured ordering temperature for 7 of 9 in our first test but only 1 of 11 in a second, where it gave 0.1 to 2 times the measured one, and it was far too high for a ferromagnetic iodide."}, "notes": ["These values belong to the calculated collinear order, which may well not be the real one, and another order would have others.", "The couplings are from the energies of collinear orders, with the relaxed crystal held. 10 runs were made, in cells of up to 24 atoms. The k-meshes have 32 to 36 points.", "The model leaves out anisotropy, which can hold a collinear order against a small gain.", "The Curie–Weiss temperature is much rougher than an ordering temperature, and can have the wrong sign where couplings compete.", "A coupling's neighbours are the number of such pairs that an atom of its first site has, on average.", "With the same couplings, quantum spins S would have mean-field and Curie–Weiss temperatures (S + 1)/S times as large as these classical ones.", "With a U the couplings and magnons may still be too strong. Classical spins order too low, which can hide that in the temperature.", "The remaining notes are on the crystal's structure and ground state.", "In our tests on five chlorides and bromides, the gap in r²SCAN with a U was up to 1.5 eV too narrow. We have tested no fluoride, whose gap may be several eV too narrow.", "r²SCAN+U can choose the wrong magnetic order, or give one to a crystal that really has none."], "caution": "Some of these results are doubtful; see the notes after them.", "values": {"curie_temperature_K": null, "mean_field_temperature_K": null, "curie_weiss_temperature_K": -0.076, "model_keeps_the_order": false, "magnon_bandwidth_meV": null, "mean_spins_with_what_they_induce_μB": {"Cr": 3.0}, "chief_couplings": [{"pair": "Cr–Cr", "distance_Å": 4.95, "neighbours": 4, "J_meV": 0.02}, {"pair": "Cr–Cr", "distance_Å": 6.12, "neighbours": 2, "J_meV": -0.04}, {"pair": "Cr–Cr", "distance_Å": 6.85, "neighbours": 2, "J_meV": -0.01}, {"pair": "Cr–Cr", "distance_Å": 7.87, "neighbours": 8, "J_meV": 0.0}, {"pair": "Cr–Cr", "distance_Å": 9.19, "neighbours": 4, "J_meV": 0.0}]}, "structure": {"cell": {"a": 6.852, "b": 7.132, "c": 6.123}, "sites": [["Na", "4k", 0, 0, 0.2495], ["Ga", "2b", 0.5, 0, 0], ["Cr", "2c", 0.5, 0, 0.5], ["F", "4g", 0.2348, 0, 0], ["F", "4h", 0.2279, 0, 0.5], ["F", "8n", 0, 0.3267, 0.2503]], "relaxed_in": "r²SCAN+U (U = 1 eV on Cr)", "starting_structure": "a calculated one from the Alexandria database"}, "ground_state": {"method": "r²SCAN+U", "program": "dft", "energy_above_hull_meV_per_atom": 34, "magnetic_order": "ferromagnetic", "kind_of_order_is_decided_in_this_method": false}, "notes_on_the_results": {"notes": ["They are fitted to E = −Σ J e·e over pairs of unit vectors, so a positive J favours parallel spins. There are 5 couplings, out to 9.2 Å, which take in those of longer bonds. The fit has no separate term for one bond within that reach, at 7.13 Å, so its coupling is either missing or taken in by others. They have as many terms as there are energies, so nothing tests the fit. One of the orders lies 0.08 meV per spin below the calculated order.", "All of one atom's couplings add up to: Cr −0.02 meV.", "Cooled in UppASD, the model ends in a spiral with a period of about 11 Å, 0.08 meV per spin below this order. In that state the Cr–Cr pairs at 6.12 Å that are parallel in this order have a mean cosine of −1.00, and the Cr–Cr pairs at 6.85 Å that are parallel in this order have a mean cosine of +0.17.", "In a classical Monte Carlo (UppASD) the cooled state orders at 0.29 K, against 0.52 K in mean field. Since that state isn't the collinear order that was calculated, neither of its temperatures is given as a value.", "The remaining notes are on the crystal's structure and ground state.", "The magnetic order is undecided, since the lowest states are too close to rank with confidence.", "The gap depends on the order: in r²SCAN+U and on the same k-points, another state, with opposed spins and no net moment, has a gap that is 0.11 eV wider."]}, "run_times": {"this_property": ["r²SCAN+U single point, 10 runs (24 atoms, spin-polarised): from 19 s to 33 s (both of those: 36 k-points) on 4 vCPUs (Intel Xeon), summing to 4.4 min.", "UppASD, classical Heisenberg Monte Carlo temperature scan with the model's ground state (1 spin and 10 couplings per cell, supercells of some thousands of spins): 65 s on 16 vCPUs (AMD EPYC).", "Together these used 35 vCPU-minutes."]}}